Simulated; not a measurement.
{"formula": "Ba2LaCu2TaO8", "space_group": "P4/mmm", "property": "surface energy and band edges", "of": {"face": "(0 0 1)", "terminations": ["Ba, with O at 0.38 Å beneath it as cut", "Cu, with 2 O at 0.17 Å beneath it as cut"]}, "method": {"name": "r²SCAN on a slab", "program": "dft"}, "notes": ["Those differ slightly, which adds to the error of any difference between the runs, and can by itself fail a check.", "The cut breaks 25.4 Ba–O (2.90 Å) and 6.3 Cu–O (2.32 Å) bonds per nm², for the two new faces together.", "The slab's two sides differ, so its energy and stress are their means, and any pair of numbers is in the order of the terminations.", "The slab is bare and stoichiometric. A learned potential (PET-OMat) chose its cut.", "The values leave out spin–orbit coupling.", "The remaining notes are on the crystal's structure and ground state.", "r²SCAN can choose the wrong magnetic order, or give one to a crystal that really has none."], "caution": "Some of these results are doubtful; see the notes after them.", "structure": {"cell": {"a": 3.971, "c": 12.07}, "sites": [["Ba", "2g", 0, 0, 0.3055], ["La", "1a", 0, 0, 0], ["Cu", "2h", 0.5, 0.5, 0.1447], ["Ta", "1d", 0.5, 0.5, 0.5], ["O", "2e", 0, 0.5, 0.5], ["O", "2h", 0.5, 0.5, 0.3373], ["O", "4i", 0, 0.5, 0.1303]], "relaxed_in": "r²SCAN", "starting_structure": "a calculated one from the Materials Project", "slab": {"atoms": 56, "thickness_A": 24.1, "surface_cell": {"a": 5.62, "b": 5.62, "gamma": 90.0}}}, "values": {"mean_surface_energy_J_per_m2": null, "ionisation_energy_eV": null, "electron_affinity_eV": null}, "ground_state": {"method": "r²SCAN", "program": "dft", "energy_above_hull_meV_per_atom": 0, "magnetic_order": "antiferromagnetic"}, "notes_on_the_results": {"notes": ["As cut, the slab seems to have an electric field inside, from a polar cut or from charge that passes between its sides, and it wasn't relaxed. Another termination of this face needn't have one. Such a field tilts a slab's levels, and makes its energy depend on its thickness. So its figures are unreliable, and none is given as a value.", "The remaining notes are on the crystal's structure and ground state.", "Without a U, the gap in r²SCAN of a compound with moments on an open d shell can be several times too narrow."], "on_the_method": {"known_error": "None applies, since it gives no value."}}, "run_times": {"this_property": ["The learned potential PET-OMat, first guess at the structure, which DFT may not use (28 atoms): 7 s on 4 vCPUs (Intel Xeon).", "The learned potential PET-OMat, screening and relaxations of candidate slabs, 6 runs: from 11 s (at most 96 atoms) to 14 min (at most 200 atoms, 7 faces) on 16 vCPUs, summing to 27 min.", "r²SCAN relaxation in a fixed cell, 5 runs (spin-polarised, cell with vacuum): from 8.1 min (112 atoms, 6 k-points, 7 steps) to 17 min (168 atoms, 9 k-points, 7 steps) on 16 vCPUs (AMD EPYC), summing to 58 min.", "r²SCAN relaxation in a fixed cell (112 atoms, 15 k-points, spin-polarised, cell with vacuum, 12 steps): 15 min on 32 vCPUs (AMD EPYC).", "r²SCAN single point, 13 runs (spin-polarised): from 14 s (28 atoms, 75 k-points) to 13 min (168 atoms, 8 k-points, cell with vacuum) on 16 vCPUs (AMD EPYC), summing to 45 min.", "r²SCAN single point, 3 runs (28 k-points, spin-polarised, cell with vacuum): from 8.9 min (112 atoms) to 32 min (168 atoms) on 32 vCPUs, summing to 50 min.", "r²SCAN single point with band energies, 2 runs (spin-polarised): 17 s (28 atoms, 75 k-points, bands at 1 k-point) and 22 min (168 atoms, 8 k-points, bands at 15 k-points, cell with vacuum) on 16 vCPUs (AMD EPYC).", "r²SCAN single point with band energies (28 atoms, 18 k-points, bands at 1 k-point, spin-polarised): 28 s on 4 vCPUs (AMD EPYC).", "HSE06 single point with band energies (28 atoms, 18 k-points, bands at 4 k-points, spin-polarised): 75 s on 16 vCPUs (AMD EPYC).", "HSE06 single point, with its SCF unconverged, 2 runs (112 atoms, 3 k-points, spin-polarised, cell with vacuum): 36 to 89 min each on 32 vCPUs (Intel Xeon).", "r²SCAN relaxation in a fixed cell, unfinished (168 atoms, 15 k-points, spin-polarised, cell with vacuum): 11 h on 32 vCPUs (AMD EPYC).", "r²SCAN single point, with its SCF unconverged (140 atoms, 12 k-points, spin-polarised, cell with vacuum): 4.9 h on 16 vCPUs (AMD EPYC).", "r²SCAN single point, 2 runs (140 atoms, spin-polarised, cell with vacuum): 3.8 h (35 k-points) and 4.6 h (12 k-points) on 32 vCPUs.", "Together these used 852 vCPU-hours.", "These runs were for 5 cuts of its faces together."]}}